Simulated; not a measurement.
{"formula": "Sc2NiZn", "space_group": "P4/mmm", "property": "orbital make-up of the electronic states", "method": {"name": "r²SCAN, with Löwdin's projections of the states", "program": "our DFT code", "known_error": "In our tests on 61 crystals, our DFT code and VASP agreed within 0.05 eV on a centre and 1 point on a share nine times in ten, but another choice of orbitals often changes a share by 10 to 60% of itself, and typically moves a centre by 0.1 eV, or by 0.3 for an early metal's d and 0.7 for a metal's p."}, "notes": ["Our DFT code projects the states on free atoms' orbitals, made orthogonal by Löwdin's method, and our own script averages over energy, so counts and shares are approximate.", "A shell's centre is the mean energy of the middle 80% of its filled states, over all its element's atoms, and its marks are the means around their 10% and 90% points. Its count includes its share of the bonds, so a formally empty shell has one too.", "In our tests against measurement (in arXiv:1505.05245 and arXiv:2007.11150), r²SCAN put the d states of Zn and Cd 1.6 to 3.2 eV too high.", "Energies are from the Fermi level, and states are counted down to −12 eV, or −17 for Sc 3d and Zn 3d. A shell may have gaps between its marks, so its centre is a mean and needn't be a level. Weight in a distant band can pull a mark far out, and the centre too.", "Densities of states are of both spins, and are converged to about 5%, except beside narrow peaks and in dips. Those at the Fermi level are averaged over about 0.1 eV, so beside a steep edge they take in its tail.", "The rest of the states lies in shells that aren't named, such as most elements' outer s, or in no orbital, as between the atoms. Most metals' empty p shells aren't projected on, so their neighbours' counts and shares take in part of that weight.", "The d shell of Sc is wide enough to take in part of the neighbours' states, so its weight in the filled states and at the Fermi level can be too high."], "caution": "The crystal's structure or ground state is in some doubt; see the notes after the results.", "structure": {"cell": {"a": 4.562, "c": 3.259}, "sites": [["Sc", "2e", 0, 0.5, 0.5], ["Ni", "1a", 0, 0, 0], ["Zn", "1c", 0.5, 0.5, 0]], "relaxed_in": "r²SCAN", "starting_structure": "a calculated one from the Alexandria database"}, "values": {"filled_shells": {"Sc 3d": {"electrons_per_atom": 2.1, "centre_eV": -1.78, "lower_mark_eV": -4.2, "upper_mark_eV": -0.3}, "Ni 3d": {"electrons_per_atom": 8.9, "centre_eV": -1.91, "lower_mark_eV": -2.5, "upper_mark_eV": -1.2}, "Zn 3d": {"electrons_per_atom": 9.9, "centre_eV": -7.37, "lower_mark_eV": -7.5, "upper_mark_eV": -7.3}}, "states_at_the_fermi_level_per_eV_per_atom": 0.68, "mean_states_per_eV_per_atom_in_ranges_from_the_fermi_level": {"−1.5 to 0 eV": 0.69, "−0.3 to 0 eV": 0.67, "0 to 0.3 eV": 0.64, "0 to 1.5 eV": 0.81}, "shares_at_the_fermi_level_percent": {"Sc 3d": 55, "Ni 3d": 16, "Zn 3d": 1, "the rest": 29}, "states_at_the_fermi_level_per_eV_per_atom_of_its_element": {"Sc 3d": 0.75, "Ni 3d": 0.43, "Zn 3d": 0.018}}, "ground_state": {"method": "r²SCAN", "program": "our DFT code", "energy_above_hull_meV_per_atom": 30, "magnetic_order": "none"}, "notes_on_the_results": {"notes": ["Within 1.5 eV of the Fermi level the density of states, per eV and atom and averaged over about 0.1 eV, is highest (1.74) at +0.85 eV. It stays above half of that from +0.68 to +1.03 eV. Within 1.5 eV of the Fermi level it is lowest (0.33) at +1.20 eV.", "The remaining notes are on the crystal's structure and ground state.", "The crystal lies 30 meV per atom above another structure of this formula, one from Alexandria in space group P4/mmm too but with its atoms arranged differently."]}, "run_times": {"this_property": ["Our DFT code, r²SCAN single point with density of states (4 atoms, 704 k-points, 4,500-point k-mesh for the density of states): 33 s on 4 vCPUs (Intel Xeon)."]}}